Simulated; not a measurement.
{"formula": "Ti6Pd5Al", "space_group": "Immm", "property": "orbital make-up of the electronic states", "method": {"name": "r²SCAN, with Löwdin's projections of the states", "program": "our DFT code", "known_error": "In our tests on 61 crystals, our DFT code and VASP agreed within 0.05 eV on a centre and 1 point on a share nine times in ten, but another choice of orbitals often changes a share by 10 to 60% of itself, and typically moves a centre by 0.1 eV, or by 0.3 for an early metal's d and 0.7 for a metal's p."}, "notes": ["Our DFT code projects the states on free atoms' orbitals, made orthogonal by Löwdin's method, and our own script averages over energy, so counts and shares are approximate.", "A shell's centre is the mean energy of the middle 80% of its filled states, over all its element's atoms, and its marks are the means around their 10% and 90% points. Its count includes its share of the bonds, so a formally empty shell has one too.", "Energies are from the Fermi level, and states are counted down to −12 eV, or −17 for Ti 3d and Al 3p. A shell may have gaps between its marks, so its centre is a mean and needn't be a level. Weight in a distant band can pull a mark far out, and the centre too.", "Densities of states are of both spins, and are converged to about 5%, except beside narrow peaks and in dips. Those at the Fermi level are averaged over about 0.1 eV, so beside a steep edge they take in its tail.", "The rest of the states lies in shells that aren't named, such as most elements' outer s, or in no orbital, as between the atoms. Most metals' empty p shells aren't projected on, so their neighbours' counts and shares take in part of that weight.", "The remaining notes are on the crystal's structure and ground state.", "r²SCAN can give a metal moments that are too large, or that the real one lacks, and can choose the wrong order."], "structure": {"cell": {"a": 3.947, "b": 7.967, "c": 11.852}, "sites": [["Ti", "4g", 0, 0.2397, 0], ["Ti", "8l", 0, 0.2561, 0.3318], ["Pd", "2b", 0, 0.5, 0.5], ["Pd", "4i", 0, 0, 0.1714], ["Pd", "4j", 0.5, 0, 0.3423], ["Al", "2c", 0.5, 0.5, 0]], "relaxed_in": "r²SCAN", "starting_structure": "a calculated one from the Alexandria database"}, "values": {"filled_shells": {"Ti 3d": {"electrons_per_atom": 2.9, "centre_eV": -1.71, "lower_mark_eV": -4.6, "upper_mark_eV": -0.2}, "Pd 4d": {"electrons_per_atom": 9.2, "centre_eV": -3.83, "lower_mark_eV": -5.0, "upper_mark_eV": -2.3}, "Al 3p": {"electrons_per_atom": 2.6, "centre_eV": -2.9, "lower_mark_eV": -5.4, "upper_mark_eV": -0.8}}, "states_at_the_fermi_level_per_eV_per_atom": 0.78, "mean_states_per_eV_per_atom_in_ranges_from_the_fermi_level": {"−1.5 to 0 eV": 0.84, "−0.3 to 0 eV": 0.85, "0 to 0.3 eV": 0.79, "0 to 1.5 eV": 0.99}, "shares_at_the_fermi_level_percent": {"Ti 3d": 69, "Pd 4d": 14, "Al 3p": 2, "the rest": 15}, "states_at_the_fermi_level_per_eV_per_atom_of_its_element": {"Ti 3d": 1.07, "Pd 4d": 0.25, "Al 3p": 0.22}}, "ground_state": {"method": "r²SCAN", "program": "our DFT code", "energy_above_hull_meV_per_atom": 42, "magnetic_order": "antiferromagnetic"}, "notes_on_the_results": {"notes": ["Within 1.5 eV of the Fermi level the density of states, per eV and atom and averaged over about 0.1 eV, is highest (1.32) at +0.95 eV. Within 1.5 eV of the Fermi level it is lowest (0.66) at the lower end of that range."]}, "run_times": {"this_property": ["Our DFT code, r²SCAN single point with density of states (24 atoms, 135 k-points, 918-point k-mesh for the density of states, spin-polarised): 2.2 min on 16 vCPUs (AMD EPYC)."]}}